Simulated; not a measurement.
{"formula": "Sc3GaO6", "space_group": "Cmc2_1", "property": "orbital make-up of the electronic states", "method": {"name": "r²SCAN, with Löwdin's projections of the states", "program": "our DFT code", "known_error": "In our tests on 61 crystals, our DFT code and VASP agreed within 0.05 eV on a centre and 1 point on a share nine times in ten, but another choice of orbitals often changes a share by 10 to 60% of itself, and typically moves a centre by 0.1 eV, or by 0.3 for an early metal's d and 0.7 for a metal's p."}, "notes": ["Our DFT code projects the states on free atoms' orbitals, made orthogonal by Löwdin's method, and our own script averages over energy, so counts and shares are approximate.", "A shell's centre is the mean energy of the middle 80% of its filled states, over all its element's atoms, and its marks are the means around their 10% and 90% points. Its count includes its share of the bonds, so a formally empty shell has one too.", "What a shell has below the lowest energy that is counted, as in the 2s bands of N, O and F, is left out, so its count can be short.", "Energies are from the valence-band top, and states are counted down to −12 eV, or −17 for Ga 4s. A shell may have gaps between its marks, so its centre is a mean and needn't be a level. Weight in a distant band can pull a mark far out, and the centre too.", "The shares of the highest filled and the lowest empty state are means over any states that are degenerate with them. Those within 0.3 eV can differ, since a flatter band nearby can outweigh that state.", "The rest of the states lies in shells that aren't named, such as most elements' outer s, or in no orbital, as between the atoms. Most metals' empty p shells aren't projected on, so their neighbours' counts and shares take in part of that weight.", "The d shell of Sc is wide enough to take in part of the neighbours' states, so its weight in the filled states can be too high.", "The remaining notes are on the crystal's structure and ground state.", "The gap in r²SCAN is typically 20 to 30% too narrow, by our tests."], "caution": "The crystal's structure or ground state is in some doubt; see the notes after the results.", "values": {"filled_shells": {"Sc 3d": {"electrons_per_atom": 1.2, "centre_eV": -2.46, "lower_mark_eV": -4.2, "upper_mark_eV": -0.9}, "Ga 4s": {"electrons_per_atom": 0.5, "centre_eV": -5.32, "lower_mark_eV": -5.7, "upper_mark_eV": -3.3}, "Ga 4p": {"electrons_per_atom": 0.8, "centre_eV": -3.35, "lower_mark_eV": -4.4, "upper_mark_eV": -1.6}, "O 2p": {"electrons_per_atom": 5.0, "centre_eV": -2.05, "lower_mark_eV": -4.1, "upper_mark_eV": -0.6}}, "shares_within_0.3_eV_of_the_valence_band_top_percent": {"O 2p": 94, "Sc 3d": 4, "the rest": 2}, "shares_within_0.3_eV_of_the_conduction_band_bottom_percent": {"Sc 3d": 82, "O 2p": 8, "Ga 4p": 3, "Ga 4s": 2, "the rest": 4}, "shares_of_the_highest_filled_state_percent": {"O 2p": 96, "Sc 3d": 2, "the rest": 2}, "shares_of_the_lowest_empty_state_percent": {"Sc 3d": 79, "O 2p": 8, "Ga 4s": 5, "Ga 4p": 3, "the rest": 6}}, "structure": {"cell": {"a": 8.285, "b": 10.42, "c": 5.117}, "sites": [["Sc", "4a", 0, 0.0995, 0], ["Sc", "8b", 0.1929, 0.3967, 0.0573], ["Ga", "4a", 0, 0.3038, 0.5798], ["O", "4a", 0, 0.2844, 0.227], ["O", "4a", 0, 0.4625, 0.7453], ["O", "8b", 0.1617, 0.0236, 0.2779], ["O", "8b", 0.1639, 0.2288, 0.7737]], "relaxed_in": "r²SCAN", "starting_structure": "a calculated one from the Alexandria database"}, "ground_state": {"method": "r²SCAN", "program": "our DFT code", "energy_above_hull_meV_per_atom": 61, "magnetic_order": "none"}, "notes_on_the_results": {"notes": ["The remaining notes are on the crystal's structure and ground state.", "Another structure of this formula, one from Alexandria in space group R-3, lies 50 meV per atom below the crystal."]}, "run_times": {"this_property": ["Our DFT code, r²SCAN single point with density of states (20 atoms, 80 k-points, 891-point k-mesh for the density of states): 47 s on 16 vCPUs (AMD EPYC)."]}}